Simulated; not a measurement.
{"formula": "AgZn2AlS4", "space_group": "I-42m", "property": "Seebeck coefficient against doping and temperature", "of": {"carriers": "holes"}, "method": {"name": "Boltzmann equation at a constant relaxation time, on HSE06's bands with spin–orbit coupling, as our own script fitted them to its levels and r²SCAN's", "program": "The DFT code and BoltzTraP2 26.3.1"}, "notes": ["BoltzTraP2 interpolated the bands from 204 k-points that symmetry leaves distinct, and misses further points near the edges by about 1 meV.", "Each mass is that of one parabolic band with as many holes and the same conductivity or Seebeck coefficient.", "The values without an axis are for grains of all orientations side by side.", "While one sign of carrier conducts, the coefficient depends on how the relaxation time changes with energy, and not on its length. The second set of values has scattering in proportion to the density of states, which in doped crystals missed measurements by more, nearly always falling short, and sometimes had the wrong sign.", "Doping only moves the Fermi level in the static crystal's bands, which is crude at 10²¹ per cm³. Phonon drag and polarons are left out, and whether the crystal can be so doped or so heated isn't calculated.", "The remaining notes are on the crystal's structure and ground state.", "r²SCAN puts Cu's and Ag's filled d levels too high, so such a compound's gap is typically 0.6 to 1.1 eV too narrow, and can close."], "caution": "Some of these results are doubtful; see the notes after them.", "values": {"net_doping_per_cm3": [1e+18, 1e+19, 1e+20, 1e+21], "seebeck_coefficient_microvolt_per_K": {"300 K": [630, 435, 261, 132], "600 K": [777, 579, 384, 201], "900 K": [831, 633, 435, 242]}, "seebeck_coefficient_with_scattering_by_density_of_states_microvolt_per_K": {"300 K": [471, 277, 112, 24], "600 K": [644, 446, 255, 108], "900 K": [749, 551, 356, 188]}, "seebeck_coefficient_by_axis_microvolt_per_K": {"a": {"300 K": [647, 451, 271, 135], "600 K": [784, 586, 390, 206], "900 K": [838, 640, 442, 249]}, "c": {"300 K": [601, 408, 242, 124], "600 K": [763, 565, 370, 191], "900 K": [815, 617, 419, 226]}}, "conductivity_over_relaxation_time_1e18_per_ohm_m_s": {"300 K": [0.021, 0.21, 2.0, 15], "600 K": [0.013, 0.13, 1.3, 11], "900 K": [0.01, 0.1, 1.0, 9.4]}, "conductivity_over_relaxation_time_by_axis_1e18_per_ohm_m_s": {"a": {"300 K": [0.02, 0.2, 1.9, 16], "600 K": [0.014, 0.14, 1.3, 12], "900 K": [0.011, 0.11, 1.1, 10]}, "c": {"300 K": [0.023, 0.23, 2.0, 14], "600 K": [0.012, 0.12, 1.2, 10], "900 K": [0.009, 0.09, 0.89, 8.1]}}, "fermi_level_below_the_valence_band_top_eV": {"300 K": [-0.11, -0.04, 0.02, 0.11], "600 K": [-0.31, -0.19, -0.07, 0.06], "900 K": [-0.55, -0.37, -0.19, 0.0]}, "conductivity_mass_in_electron_masses": {"300 K": [1.3, 1.4, 1.4, 1.8], "600 K": [2.1, 2.1, 2.2, 2.5], "900 K": [2.8, 2.8, 2.8, 3.0]}, "seebeck_mass_in_electron_masses": {"300 K": [2.9, 3.0, 3.4, 5.1], "600 K": [4.5, 4.5, 4.6, 4.9], "900 K": [4.6, 4.6, 4.6, 4.6]}, "highest_power_factor_over_relaxation_time_1e10_W_per_m_K2_s": {"300 K": 27, "600 K": 46, "900 K": 55}, "doping_at_that_power_factor_per_cm3": {"300 K": 1e+21, "600 K": 1e+21, "900 K": 1e+21}, "seebeck_coefficient_at_that_power_factor_microvolt_per_K": {"300 K": 132, "600 K": 201, "900 K": 242}, "gap_of_these_bands_eV": 3.09}, "structure": {"cell": {"a": 5.538, "c": 10.63}, "sites": [["Ag", "2a", 0, 0, 0], ["Zn", "4d", 0, 0.5, 0.25], ["Al", "2b", 0, 0, 0.5], ["S", "8i", 0.2292, 0.2292, 0.3711]], "relaxed_in": "r²SCAN", "starting_structure": "a calculated one from the Alexandria database"}, "ground_state": {"method": "r²SCAN", "program": "dft", "energy_above_hull_meV_per_atom": 13, "magnetic_order": "none"}, "notes_on_the_results": {"notes": ["The bands are r²SCAN's, corrected by a fit to HSE06's own levels at 55 k-points. Near the edges the fit misses a point that is left out of it by about 2 meV, on average.", "The bands have a gap of 3.09 eV, against a gap of 2.42 eV in r²SCAN with spin–orbit coupling.", "Within 0.3 eV of their top, the valence bands have maxima at Γ (one valley) and at Γ (one valley, shared by 2 bands, 0.12 eV lower).", "The highest power factor is sought among the dopings of 10¹⁷ to 10²¹ per cm³ that give the coefficient the carriers' own sign, and leave the Fermi level within 0.5 eV of the gap. At 300, 600 and 900 K it is still rising at one of those limits."], "on_the_method": {"known_error": "In our only tests with gaps over 1 eV in r²SCAN, on three oxides and TiCoSb, whose gaps reach 2.2 eV, it fell short of all 14 measured coefficients, typically by a third."}}, "run_times": {"this_property": ["r²SCAN+SOC single point with band energies, 4 runs (8 atoms, 75 k-points): from 12 s (bands at 30 k-points) to 22 s (bands at 112 k-points) on 16 vCPUs (AMD EPYC), summing to 64 s.", "r²SCAN+SOC single point with band energies (8 atoms, 75 k-points, bands at 8 k-points): 14 s on 4 vCPUs (AMD EPYC).", "Gaussian-process model of a hybrid's correction to the bands, 3 runs: 1 to 2 s each on 4 vCPUs (AMD EPYC), summing to 4 s.", "HSE06+SOC single point with band energies, 2 runs (8 atoms, 32 k-points, light settings): 2.1 min (bands at 20 k-points) and 2.9 min (bands at 27 k-points) on 16 vCPUs (AMD EPYC).", "BoltzTraP2, band interpolation and Boltzmann transport (8 atoms, 12 bands, 204 irreducible k-points): 5 s on 4 vCPUs (AMD EPYC).", "BoltzTraP2, band interpolation and search for valleys (8 atoms, 12 bands, 204 irreducible k-points): 3 s on 4 vCPUs (AMD EPYC).", "Together these used 99 vCPU-minutes."]}}